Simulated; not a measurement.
{"formula": "Cd4BeS5", "space_group": "I-4", "property": "orbital make-up of the electronic states", "method": {"name": "r²SCAN, with Löwdin's projections of the states", "program": "our DFT code", "known_error": "In our tests on 61 crystals, our DFT code and VASP agreed within 0.05 eV on a centre and 1 point on a share nine times in ten, but another choice of orbitals often changes a share by 10 to 60% of itself, and typically moves a centre by 0.1 eV, or by 0.3 for an early metal's d and 0.7 for a metal's p."}, "notes": ["Our DFT code projects the states on free atoms' orbitals, made orthogonal by Löwdin's method, and our own script averages over energy, so counts and shares are approximate.", "A shell's centre is the mean energy of the middle 80% of its filled states, over all its element's atoms, and its marks are the means around their 10% and 90% points. Its count includes its share of the bonds, so a formally empty shell has one too.", "In our tests against measurement (in arXiv:1505.05245 and arXiv:2007.11150), r²SCAN put the d states of Zn and Cd 1.6 to 3.2 eV too high.", "Energies are from the valence-band top, and states are counted down to −17 eV. A shell may have gaps between its marks, so its centre is a mean and needn't be a level. Weight in a distant band can pull a mark far out, and the centre too.", "The shares of the highest filled and the lowest empty state are means over any states that are degenerate with them. Those within 0.3 eV can differ, since a flatter band nearby can outweigh that state.", "The remaining notes are on the crystal's structure and ground state.", "The gap in r²SCAN is typically 20 to 30% too narrow, by our tests."], "caution": "Some of these results are doubtful; see the notes after them.", "structure": {"cell": {"a": 8.922, "c": 5.691}, "sites": [["Cd", "8g", 0.1045, 0.2902, 0.4999], ["Be", "2a", 0, 0, 0], ["S", "2c", 0, 0.5, 0.25], ["S", "8g", 0.0837, 0.8217, 0.786]], "relaxed_in": "r²SCAN", "starting_structure": "a calculated one, made by putting other elements into a structure from the Materials Project or the Crystallography Open Database and relaxing it with the learned potential PET-OMat"}, "values": {"filled_shells": {"Cd 4d": {"electrons_per_atom": 10.0, "centre_eV": -7.54, "lower_mark_eV": -7.8, "upper_mark_eV": -7.0}, "S 3p": {"electrons_per_atom": 5.1, "centre_eV": -2.06, "lower_mark_eV": -4.8, "upper_mark_eV": -0.6}}, "shares_within_0.3_eV_of_the_valence_band_top_percent": {"S 3p": 91, "Cd 4d": 6, "the rest": 3}, "shares_within_0.3_eV_of_the_conduction_band_bottom_percent": {"S 3p": 11, "the rest": 89}, "shares_of_the_highest_filled_state_percent": {"S 3p": 92, "Cd 4d": 6, "the rest": 1}, "shares_of_the_lowest_empty_state_percent": {"S 3p": 5, "the rest": 95}}, "ground_state": {"method": "r²SCAN", "program": "our DFT code", "energy_above_hull_meV_per_atom": 25, "magnetic_order": "none"}, "notes_on_the_results": {"notes": ["The rest of the states lies in shells that aren't named, such as most elements' outer s, or in no orbital, as between the atoms. At the conduction-band bottom it is so large that the named shells are a poor description. Most metals' empty p shells aren't projected on, so their neighbours' counts and shares take in part of that weight."]}, "run_times": {"this_property": ["Our DFT code, r²SCAN single point with density of states (10 atoms, 6×6×6 k-mesh, 12×12×12 k-mesh for the density of states): 30 s on 16 vCPUs (AMD EPYC)."]}}